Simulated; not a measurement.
{"formula": "BaSrMnSe3", "space_group": "Pnma", "property": "effective masses", "method": {"name": "r²SCAN+rVV10 without spin–orbit coupling or phonons, as the bare bands' conductivity masses, averaged over each edge's carriers at 300 K", "program": "The DFT code and BoltzTraP2 26.3.1", "known_error": "We have no test on magnets, whose masses depend strongly on the functional."}, "notes": ["A carrier's mass is the harmonic mean over directions.", "The distance to the next band is the least at one k-point, among the states within 0.1 eV of the edge.", "The masses are averaged over magnetic domains.", "The moments are held in their order, which a real crystal may have lost at 300 K. Another order, even of nearly the same energy, can halve or double a heavy mass.", "The remaining notes are on the crystal's structure and ground state.", "Without a U, the gap in r²SCAN+rVV10 of a compound with moments on an open d shell can be several times too narrow.", "r²SCAN+rVV10 can choose the wrong magnetic order, or give one to a crystal that really has none."], "structure": {"cell": {"a": 8.972, "b": 4.302, "c": 17.705}, "sites": [["Ba", "4c", 0.2396, 0.25, 0.0408], ["Sr", "4c", 0.0774, 0.25, 0.7821], ["Mn", "4c", 0.1286, 0.25, 0.3639], ["Se", "4c", 0.0048, 0.25, 0.6016], ["Se", "4c", 0.1854, 0.25, 0.226], ["Se", "4c", 0.3823, 0.25, 0.4206]], "relaxed_in": "r²SCAN+rVV10", "starting_structure": "a calculated one from the Open Quantum Materials Database"}, "values": {"electron_mass_mₑ": 0.69, "electron_masses_by_direction_mₑ": {"along b": 0.45, "along a": 0.89, "along c": 1.0}, "electron_density_of_states_mass_mₑ": 0.69, "effective_density_of_conduction_states_at_300_K_per_cm3": 1.4e+19, "distance_to_the_next_conduction_band_of_its_spin_eV": 0.05, "hole_mass_mₑ": 2.6, "hole_masses_by_direction_mₑ": {"along c": 1.5, "along a": 2.7, "along b": 9.2}, "hole_density_of_states_mass_mₑ": 2.4, "effective_density_of_valence_states_at_300_K_per_cm3": 9.4e+19, "distance_to_the_next_valence_band_of_its_spin_eV": 0.0}, "ground_state": {"method": "r²SCAN+rVV10", "program": "dft", "energy_above_hull_meV_per_atom": 12, "magnetic_order": "antiferromagnetic"}, "notes_on_the_results": {"notes": ["The magnetic cell is twice as large as the crystal's primitive cell. That folds the bands, so the next band can be the same one, brought from another wavevector."]}, "run_times": {"this_property": ["r²SCAN+rVV10 single point with band energies, 9 runs (48 atoms, 36 k-points, spin-polarised): from 1.9 min (bands at 20 k-points) to 9.4 min (bands at 160 k-points) on 16 vCPUs (AMD EPYC), summing to 64 min.", "BoltzTraP2, band interpolation and Boltzmann transport (48 atoms, 20 bands, 505 irreducible k-points): 12 s on 4 vCPUs (AMD EPYC).", "Together these used 17 vCPU-hours."]}}